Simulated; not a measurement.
{"defect": "a vacancy of Si", "place": "2.6 Å into the Si₀.₇₅Ge₀.₂₅ from interface 2, strained Si₀.₇₅Ge₀.₂₅(110) under SiO₂", "stack": "SiO₂ on strained Si₀.₇₅Ge₀.₂₅(110)", "series": ["the Si vacancy in a stack of SiO₂ on strained Si₀.₇₅Ge₀.₂₅(110), by its depth at interface 2, strained Si₀.₇₅Ge₀.₂₅(110) under SiO₂"], "model": "The clean cell has 231 atoms and is 10.9 × 11.5 Å in the plane. It repeats 19 Å of Si₀.₇₅Ge₀.₂₅ and 12 Å of amorphous SiO₂, with no vacuum. In the plane the Si₀.₇₅Ge₀.₂₅ has r²SCAN's lattice constant of Si (a = 5.444 Å). The alloy has its share of Ge in each plane, at random, but its atoms that bond to the film's anions are all Si, and so are those that bear H. Its band edges are those of a 16-atom cell, which in r²SCAN lay within 0.06 eV (about 10% of the gap) of the mean of six random 64-atom ones. The film is one small, fully bonded network of about 2.3 g/cm³, which stands in for the glass. The channel's atoms with one, two and three bonds to O number 10, 1 and 0 at interface 1, and 10, 0 and 0 at interface 2. The cell has the bonds of a model of SiO₂ on Si(110). That is one of 48 networks that were annealed by switching bonds under a model of springs, with six H atoms on chosen sorts of site. The learned potential PET-MAD relaxed the lowest, and r²SCAN chose among eight for a low energy, a clean gap, a small field in the channel and a usual density. The cell was aged until 47 anneals and pushes with PET-MAD proposed nothing that r²SCAN put 0.01 eV lower. r²SCAN then relaxed its atoms and its period. A real interface has many local structures, and this is only one.", "method": "Plane-wave PAW DFT in our DFT code, with waves that fade out about a cutoff of 510 eV and end at 561, the one k-point (¼, ¼, ¼) and 0.01 eV of Gaussian smearing. The meta-GGA r²SCAN and the screened hybrid HSE06 each relaxed all the atoms, at a fixed lattice. The learned potential PET-MAD, which knows no charge, relaxed 74 starts near this site and proposed 30 forms. Rough neutral single points, and then the relaxed states' orbitals, suggested which charges could be stable with the Fermi level between about -0.2 and 1.1 eV on HSE06's scale below. No charge past ±4 was tried, nor past ±2 in a cell that differs from the clean one only by an O atom or an added H. r²SCAN relaxed the likeliest forms, and some that were built by rule, with the charge +2, +1, 0, −1, −2, −3 or −4. In each charge that it held, it also relaxed any new form among the lowest two that another learned potential found from those forms and 32 or more distortions. That search had two rounds, whose starts and forms are counted together, repeats included. The second had more and other distortions, and handed up to twice as many forms to r²SCAN. HSE06 relaxed the lowest of them and further starts, with the charge +2, +1, 0, −1 or −2. Each charge's lowest state was then solved again, in every functional, with a free spin and a search for lower electronic states. A charge counts only if it stays at the defect. Its periodic images are removed by this study's own solution of Komsa and Pasquarello's model, with a Gaussian charge and a fitted dipole between layers of calculated permittivity, lined up at the far atoms. As a check, HSE06 relaxed each state again in a cell of twice the area, without that search. A layer's band edges are calculated apart, in the same functional on a k-mesh, and lined up by the potential at its inner atoms. They are the bulk material's, and lack a thin layer's confinement, though a monolayer's are those of the lone sheet. A crystal's have r²SCAN's shift from spin–orbit coupling, which nothing else has, and a glass's lie in the tails of its bands. No energy has vibrations or temperature.", "known_errors": "Against 10 measured levels of dangling bonds at Si and SiC under SiO₂, HSE06 was 0.58 eV off on average (28% of the gap). That failed our check, as it did no better between like cases than predicting no change. On Si its +1/0 levels were on average 0.31 eV too low (28%), and its 0/−1 levels 0.13 eV too high (12%). On SiC those of a C adatom over a second-layer C, which may not be the measured centre, were 2.01 eV too high (62%). Against 46 measured levels of main-group defects in bulk crystals, placed in the middle of such stacks' channels, HSE06 gave a value for 43, and was 0.13 eV off on average (7% of the gap). That missed our marks, but beat predicting no change between like cases. Against 24 measured levels of transition metals placed likewise, HSE06 was 0.18 eV off on average (13% of the gap). That passed our check. Against 9 measured levels in insulators, which are less surely assigned, HSE06 gave a value for 7, and was 0.54 eV off on average (8% of the insulator's calculated gap), mostly too low. That missed our marks, but beat predicting no change between like cases. Against 36 measured valence offsets at insulators, HSE06 was 0.73 eV off on average (36% of their size), mostly too low. That missed our marks, but beat predicting no change between like cases. HSE06's isotropic hyperfine couplings were a median of 22% from 9 measured ones. That missed our marks, but beat predicting no change between like cases. A 4×4 k-mesh moved r²SCAN's formation energies of seven defects by up to 0.03 eV (about 1%) in a stack on Si that is 12 Å wide, and a Si vacancy's by 0.18 eV (about 5%) in one of 11 Å. The search for forms had one round unless the method says two, and it can miss a lower one, above all in a glass. After one round, a harder search put some charge over 0.1 eV lower in r²SCAN in 18 of 70 random defects, by 0.55 eV on average (19% of those formation energies) and up to 1.3. After two, a third round did so in 8 of 50 others, by 0.47 eV on average (23% of those formation energies) and up to 1.0. A state with fewer than two unpaired electrons had our DFT code's light search for lower electronic states, and its standard one lowered none of 180 such states. In 139 defects, VASP's r²SCAN levels on the same structures differed by 0.02 eV on average (0.8% of the first layer's HSE06 gap).", "notes": ["In HSE06 these atoms have left their sites in the clean stack, by up to 2.2 Å: in charge 0, O188. The energies and levels of such a charge include that rearrangement."], "conventions": "Edges, levels and orbitals count from each functional's own valence edge of Si₀.₇₅Ge₀.₂₅, where that layer comes nearest to the defect. A formation energy has the Fermi level there, and exchanges atoms with Si. A solid element has its r²SCAN structure, a dense k-mesh, and no spin unless it's Cr, Mn, Fe, Co or Ni. Atoms keep their numbers in the clean stack. The near atoms' places count from the defect's centre, with z across the layers. Each is at its periodic image nearest that, so a bond may cross the cell's edge. An IAO charge is an atom's charge in our DFT code's intrinsic atomic orbitals. A distortion includes any shift of whole layers against each other, which so small a cell can exaggerate.", "the_site_in_the_clean_stack_in_HSE06": {"atoms": [{"atom": "Si22", "bonds_angstrom": ["Si 2.334", "Si 2.356", "Ge 2.401", "Ge 2.401"], "bond_angles_degrees": [106.5, 108.9, 109.0, 110.3, 110.5, 111.6], "iao_charge": 0.0}], "distances_between_its_neighbours_angstrom": [3.79, 3.82, 3.89, 3.9, 3.91, 3.93]}, "band_edges_eV": {"HSE06": {"Si₀.₇₅Ge₀.₂₅": {"valence": 0.0, "conduction": 0.9}, "amorphous SiO₂": {"valence": -3.86, "conduction": 3.61}}, "HISS": {"Si₀.₇₅Ge₀.₂₅": {"valence": 0.0, "conduction": 1.16}, "amorphous SiO₂": {"valence": -4.38, "conduction": 4.16}}, "TASK": {"Si₀.₇₅Ge₀.₂₅": {"valence": 0.0, "conduction": 0.82}, "amorphous SiO₂": {"valence": -3.63, "conduction": 4.87}}, "r²SCAN": {"Si₀.₇₅Ge₀.₂₅": {"valence": 0.0, "conduction": 0.55}, "amorphous SiO₂": {"valence": -3.26, "conduction": 3.1}}, "G₀W₀ from HSE06, in the bulk crystal, on HSE06's scale, with no like correction to the defect's levels": {"known_error": "G₀W₀'s edges aren't shown to be better than the hybrids'. It has no vertex terms or vibrations, its gap of Si is 1.41 eV, or 26% over the 1.12 measured at room temperature, and a start from r²SCAN made seven crystals' gaps 6 to 15% narrower.", "Si₀.₇₅Ge₀.₂₅": {"valence": -0.55, "conduction": 0.61}}}, "lowest held charges as the Fermi level rises through the gap of Si₀.₇₅Ge₀.₂₅": {"HSE06": ["0", "−1", "−2"], "HISS": ["0", "−1", "−2"], "TASK": ["0", "−1", "−2"], "r²SCAN": ["0", "−1"]}, "charge_transition_levels": [{"charges": "0/−1", "eV": {"HSE06": 0.53, "HISS": 0.76, "TASK": 0.2, "r²SCAN": 0.29}, "against Si₀.₇₅Ge₀.₂₅": {"in the gap": ["HSE06", "HISS", "TASK", "r²SCAN"]}, "in_HSE06": {"both_charges_can_be_the_lowest": true, "mass_weighted_distortion_angstrom_root_u": 11.9, "note": "The two charges differ in their bonds, so the distortion and any relaxation energy include that rebonding, which may have a barrier.", "from the edges of Si₀.₇₅Ge₀.₂₅, eV": {"over_valence": 0.53, "under_conduction": 0.37}, "from the edges of amorphous SiO₂, eV": {"over_valence": 4.39, "under_conduction": 3.08}, "at the fixed atoms of charge 0": {"vertical_level_eV": 0.79, "relaxation_energy_eV": 0.26}, "at the fixed atoms of charge −1": {"vertical_level_eV": 0.21, "relaxation_energy_eV": 0.32}, "eV in a cell of twice the area": 0.48}}, {"charges": "−1/−2", "eV": {"HSE06": 0.86, "HISS": 1.16, "TASK": 0.78, "r²SCAN": 0.66}, "against Si₀.₇₅Ge₀.₂₅": {"in the gap": ["HSE06", "TASK"], "over the conduction edge": ["HISS", "r²SCAN"]}, "in_HSE06": {"both_charges_can_be_the_lowest": true, "mass_weighted_distortion_angstrom_root_u": 2.8, "from the edges of Si₀.₇₅Ge₀.₂₅, eV": {"over_valence": 0.86, "under_conduction": 0.04}, "from the edges of amorphous SiO₂, eV": {"over_valence": 4.72, "under_conduction": 2.75}, "at the fixed atoms of charge −1": {"vertical_level_eV": 1.07, "relaxation_energy_eV": 0.22}, "at the fixed atoms of charge −2": {"vertical_level_eV": 0.66, "relaxation_energy_eV": 0.19}, "eV in a cell of twice the area": 0.83}}], "U = E(q+1) + E(q−1) − 2E(q), in eV, by q": {"0": {"r²SCAN": 0.74}, "−1": {"HSE06": 0.33, "HISS": 0.4, "TASK": 0.58, "r²SCAN": 0.37}}, "charge_states": [{"charge": "0", "formation_energy_eV": {"HSE06": 3.48, "HISS": 3.98, "r²SCAN": 3.36}, "in_HSE06": {"net_spin_moment_mu_B": 0, "atoms": [{"atom": "Si11", "bonds_angstrom": {"O188": 1.679, "Si6": 2.35, "Si143": 2.421, "Si12": 2.459}, "bond_angles_degrees": [97.9, 102.6, 108.8, 108.8, 113.0, 124.1], "iao_charge": 0.4, "iao_charge_in_the_clean_stack": 0.53}, {"atom": "Si13", "bonds_angstrom": {"O188": 1.689, "Si4": 2.358, "Si16": 2.359, "Si25": 2.529}, "bond_angles_degrees": [101.1, 102.8, 103.7, 107.2, 112.4, 129.3], "iao_charge": 0.52, "iao_charge_in_the_clean_stack": -0.05}, {"atom": "Ge17", "bonds_angstrom": {"Si21": 2.393, "Si27": 2.395, "Si9": 2.486}, "bond_angles_degrees": [101.0, 101.3, 111.5], "iao_charge": -0.07, "iao_charge_in_the_clean_stack": -0.13}, {"atom": "Ge36", "bonds_angstrom": {"Si28": 2.392, "Si46": 2.394, "Si26": 2.521}, "bond_angles_degrees": [99.9, 100.4, 104.3], "iao_charge": -0.11, "iao_charge_in_the_clean_stack": -0.09}, {"atom": "Si143", "bonds_angstrom": {"O172": 1.606, "O199": 1.63, "O212": 1.641, "Si11": 2.421}, "bond_angles_degrees": [105.0, 107.1, 108.7, 109.4, 110.6, 115.6], "iao_charge": 1.44, "iao_charge_in_the_clean_stack": 1.81}, {"atom": "O188", "bonds_angstrom": {"Si11": 1.679, "Si13": 1.689}, "bond_angles_degrees": [152.9], "iao_charge": -0.88, "iao_charge_in_the_clean_stack": -0.91}], "distances_across_the_defect_angstrom": {"Ge17–Ge36": 3.07, "Si11–Si13": 3.27, "Si13–Ge36": 3.82, "Si13–Ge17": 3.82, "Si11–Ge17": 3.96, "Si11–Ge36": 3.97}, "new_bonds_angstrom": {"Si11–Si143": 2.42, "Si13–O188": 1.69}, "broken_bonds_angstrom": {"Si143–O188": 3.44}, "largest_move_of_a_host_atom_angstrom": {"within 5 Å": 2.21, "beyond": 0.45}, "localised_orbitals": [{"eV": 0.75, "spin": "both", "filling": 0.0, "share_on_the_near_atoms": 0.63, "largest_shares": {"Ge17": 0.19, "Ge36": 0.15, "Si26": 0.07, "Si9": 0.06}}], "included_correction_for_periodic_images_eV": 0.0, "near_atoms_angstrom": {"O188": [0.11, 0.75, -1.17], "Ge36": [-1.04, -0.32, 1.78], "Ge17": [1.11, -1.87, 0.24], "Si13": [1.13, 1.88, -0.45], "Si11": [-1.2, 0.31, -2.13], "Si25": [2.41, 1.73, 1.73], "Si12": [-2.57, -1.69, -1.76], "Si26": [-2.54, 1.7, 1.86], "Si9": [2.65, -1.87, -1.71], "Si16": [-0.08, 3.89, -0.24], "Si27": [2.65, -2.04, 2.07], "Si21": [-0.07, -3.93, -0.11], "Si46": [0.0, -0.14, 3.93], "Si28": [-2.66, -2.06, 2.06], "Si6": [-2.9, 1.92, -1.87], "Si4": [2.9, 2.06, -2.0], "O184": [1.91, -2.18, -3.15], "Si143": [-0.64, 0.15, -4.48], "O199": [0.14, -1.25, -4.79], "O212": [0.36, 1.32, -5.06], "O172": [-1.98, 0.14, -5.35]}}, "change of HSE06's formation energy in a cell of twice the area, eV": 0.1, "higher_forms_without_the_electronic_search": {"HSE06": [{"eV_higher": 0.11, "net_spin_moment_mu_B": 0}], "r²SCAN": [{"eV_higher": 0.08, "net_spin_moment_mu_B": 0}, {"eV_higher": 0.24, "net_spin_moment_mu_B": 0, "new_bonds_angstrom": {"Si15–Ge36": 2.38, "Si26–Si28": 2.33, "Si26–Si46": 2.34, "Si32–Ge36": 2.4, "Ge36–Si44": 2.46}, "broken_bonds_angstrom": {"Si15–Si26": 4.14, "Si26–Si32": 4.11, "Si26–Si44": 4.11, "Si28–Ge36": 3.75, "Ge36–Si46": 3.73}}, {"eV_higher": 0.38, "net_spin_moment_mu_B": 0}, {"eV_higher": 0.42, "net_spin_moment_mu_B": 0, "new_bonds_angstrom": {"Si11–Si143": 2.46, "Si12–O188": 1.64}, "broken_bonds_angstrom": {"Si11–Si12": 3.13, "Si143–O188": 3.22}}, {"eV_higher": 1.14, "net_spin_moment_mu_B": 0, "new_bonds_angstrom": {"Si11–Si16": 2.63, "Si13–Si23": 2.54}, "broken_bonds_angstrom": {"Si16–Si23": 3.72}}]}}, {"charge": "−1", "formation_energy_eV": {"HSE06": 4.01, "HISS": 4.74, "r²SCAN": 3.65}, "in_HSE06": {"net_spin_moment_mu_B": 1, "atoms": [{"atom": "Si11", "bonds_angstrom": {"O188": 1.665, "Si6": 2.397, "Si12": 2.527}, "bond_angles_degrees": [95.4, 99.2, 101.0], "iao_charge": 0.51, "iao_charge_in_the_clean_stack": 0.53}, {"atom": "Si13", "bonds_angstrom": {"Si16": 2.381, "Si4": 2.411, "Si25": 2.55}, "bond_angles_degrees": [98.3, 98.4, 106.5], "iao_charge": -0.03, "iao_charge_in_the_clean_stack": -0.05}, {"atom": "Ge17", "bonds_angstrom": {"Si21": 2.383, "Si27": 2.394, "Si9": 2.408}, "bond_angles_degrees": [106.7, 107.1, 108.6], "iao_charge": -0.17, "iao_charge_in_the_clean_stack": -0.13}, {"atom": "Ge36", "bonds_angstrom": {"Si28": 2.398, "Si46": 2.417, "Si26": 2.445}, "bond_angles_degrees": [97.3, 98.6, 101.2], "iao_charge": -0.3, "iao_charge_in_the_clean_stack": -0.09}], "distances_across_the_defect_angstrom": {"Si11–Si13": 2.67, "Si11–Ge36": 3.28, "Ge17–Ge36": 3.49, "Si13–Ge36": 3.51, "Si11–Ge17": 3.61, "Si13–Ge17": 3.67}, "largest_move_of_a_host_atom_angstrom": {"within 5 Å": 0.61, "beyond": 0.41}, "hirshfeld_spins": {"Ge17": 0.37, "Si9": 0.07}, "hyperfine_couplings_MHz": [{"atom": "Ge17", "isotope": "Ge-73", "isotropic": -148.5, "principal_values": [-186.9, -129.9, -128.8]}, {"atom": "Si7", "isotope": "Si-29", "isotropic": -55.9, "principal_values": [-67.7, -50.5, -49.4]}, {"atom": "Ge36", "isotope": "Ge-73", "isotropic": -52.3, "principal_values": [-55.4, -51.3, -50.1]}, {"atom": "Si9", "isotope": "Si-29", "isotropic": -1.6, "principal_values": [-15.3, 3.9, 6.6]}], "localised_orbitals": [{"eV": -0.15, "spin": "up", "filling": 1.0, "share_on_the_near_atoms": 0.56, "largest_shares": {"Ge36": 0.19, "Si11": 0.05, "Si13": 0.05, "Si28": 0.04}}, {"eV": -0.07, "spin": "down", "filling": 1.0, "share_on_the_near_atoms": 0.63, "largest_shares": {"Ge36": 0.24, "Si11": 0.05, "Si13": 0.05, "Si28": 0.05}}, {"eV": 0.26, "spin": "up", "filling": 1.0, "share_on_the_near_atoms": 0.59, "largest_shares": {"Ge17": 0.2, "Ge36": 0.1, "Si9": 0.05, "Si26": 0.05}}, {"eV": 1.04, "spin": "down", "filling": 0.0, "share_on_the_near_atoms": 0.66, "largest_shares": {"Ge17": 0.29, "Si9": 0.06, "Ge36": 0.05}}], "included_correction_for_periodic_images_eV": 0.02, "near_atoms_angstrom": {"Si11": [-1.05, 0.34, -1.56], "Si13": [0.94, 1.69, -0.41], "Ge36": [-1.21, -0.12, 1.68], "Ge17": [1.26, -1.95, 0.01], "O188": [-0.52, 0.33, -3.14], "Si25": [2.34, 1.72, 1.73], "Si12": [-2.54, -1.7, -1.63], "Si26": [-2.71, 1.78, 1.98], "Si6": [-2.84, 1.93, -1.69], "Si16": [-0.08, 3.83, -0.19], "Si27": [2.59, -2.02, 2.0], "Si46": [-0.15, -0.1, 3.85], "Si9": [2.77, -1.99, -1.86], "Si4": [2.74, 1.95, -2.0], "Si28": [-2.7, -1.96, 2.1], "Si21": [-0.04, -3.94, -0.1], "O184": [1.95, -2.24, -3.28]}}, "change of HSE06's formation energy in a cell of twice the area, eV": 0.05, "higher_forms_without_the_electronic_search": {"HSE06": [{"eV_higher": 0.05, "net_spin_moment_mu_B": 1, "new_bonds_angstrom": {"Si11–Si143": 2.41, "Si13–O188": 1.68}, "broken_bonds_angstrom": {"Si143–O188": 3.38}}], "r²SCAN": [{"eV_higher": 0.04, "net_spin_moment_mu_B": 1, "new_bonds_angstrom": {"Si11–Si143": 2.41, "Si13–O188": 1.69}, "broken_bonds_angstrom": {"Si143–O188": 3.39}}, {"eV_higher": 0.27, "net_spin_moment_mu_B": 1}, {"eV_higher": 0.46, "net_spin_moment_mu_B": 1, "new_bonds_angstrom": {"Si11–Si143": 2.46, "Si12–O188": 1.64}, "broken_bonds_angstrom": {"Si11–Si12": 3.14, "Si143–O188": 3.16}}, {"eV_higher": 1.02, "net_spin_moment_mu_B": 1, "new_bonds_angstrom": {"Si11–Si16": 2.61, "Si13–Si23": 2.53}, "broken_bonds_angstrom": {"Si16–Si23": 3.71}}]}}, {"charge": "−2", "formation_energy_eV": {"HSE06": 4.87, "HISS": 5.9, "r²SCAN": 4.3}, "in_HSE06": {"net_spin_moment_mu_B": 0, "atoms": [{"atom": "Si11", "bonds_angstrom": {"O188": 1.682, "Si6": 2.401, "Si12": 2.519, "Si13": 2.617}, "bond_angles_degrees": [95.2, 97.7, 99.8, 100.1, 103.8, 151.3], "iao_charge": 0.52, "iao_charge_in_the_clean_stack": 0.53}, {"atom": "Si13", "bonds_angstrom": {"Si16": 2.375, "Si4": 2.417, "Si25": 2.547, "Si11": 2.617}, "bond_angles_degrees": [96.8, 98.0, 101.7, 106.1, 109.8, 140.7], "iao_charge": -0.01, "iao_charge_in_the_clean_stack": -0.05}, {"atom": "Ge17", "bonds_angstrom": {"Si21": 2.405, "Si9": 2.413, "Si27": 2.424}, "bond_angles_degrees": [100.4, 100.9, 100.9], "iao_charge": -0.35, "iao_charge_in_the_clean_stack": -0.13}, {"atom": "Ge36", "bonds_angstrom": {"Si28": 2.404, "Si26": 2.421, "Si46": 2.428}, "bond_angles_degrees": [95.6, 99.2, 102.3], "iao_charge": -0.29, "iao_charge_in_the_clean_stack": -0.09}], "distances_across_the_defect_angstrom": {"Si11–Si13": 2.62, "Si11–Ge36": 3.18, "Si11–Ge17": 3.33, "Ge17–Ge36": 3.42, "Si13–Ge36": 3.44, "Si13–Ge17": 3.45}, "new_bonds_angstrom": {"Si11–Si13": 2.62}, "largest_move_of_a_host_atom_angstrom": {"within 5 Å": 0.64, "beyond": 0.4}, "localised_orbitals": [{"eV": 0.23, "spin": "both", "filling": 1.0, "share_on_the_near_atoms": 0.65, "largest_shares": {"Ge36": 0.23, "Si11": 0.06, "Si13": 0.06, "Si28": 0.05}}, {"eV": 0.73, "spin": "both", "filling": 1.0, "share_on_the_near_atoms": 0.63, "largest_shares": {"Ge17": 0.23, "Si9": 0.07, "Ge36": 0.06, "Si7": 0.04}}], "included_correction_for_periodic_images_eV": 0.1, "near_atoms_angstrom": {"Si11": [-1.04, 0.31, -1.5], "Si13": [0.91, 1.67, -0.39], "Ge36": [-1.26, -0.05, 1.65], "Ge17": [1.15, -1.75, -0.07], "O188": [-0.51, 0.29, -3.09], "Si25": [2.33, 1.71, 1.72], "Si12": [-2.54, -1.71, -1.6], "Si27": [2.55, -2.03, 1.9], "Si6": [-2.82, 1.92, -1.68], "Si46": [-0.16, -0.08, 3.81], "Si16": [-0.07, 3.83, -0.18], "Si26": [-2.76, 1.82, 2.01], "Si4": [2.73, 1.92, -1.97], "Si21": [0.04, -3.88, -0.12], "Si9": [2.78, -2.05, -1.83], "Si28": [-2.69, -1.93, 2.09], "O184": [1.98, -2.28, -3.28]}}, "change of HSE06's formation energy in a cell of twice the area, eV": 0.03, "higher_forms_without_the_electronic_search": {"r²SCAN": [{"eV_higher": 0.94, "net_spin_moment_mu_B": 0, "new_bonds_angstrom": {"Si11–Si16": 2.58, "Si13–Si23": 2.54}, "broken_bonds_angstrom": {"Si16–Si23": 3.72}}, {"eV_higher": 1.17, "net_spin_moment_mu_B": 0, "new_bonds_angstrom": {"Si11–Si13": 2.54, "Ge17–Si25": 2.66, "Si25–Ge36": 2.62}, "broken_bonds_angstrom": {"Si25–Ge29": 3.78}}]}}], "HSE06's levels beyond that range, without the electronic search, eV": {"+1/0": -0.4, "+2/0": -0.4}, "charges_tried_and_not_held": {"r²SCAN": {"+2": "a hole lay in the stack's own filled states, wholly or in part", "−3": "an electron lay in the stack's own empty states, wholly or in part", "−4": "an electron lay in the stack's own empty states, wholly or in part"}}, "agreement_of_the_functionals": {"formation_energies_of_one_sign": "3 of 3"}, "run_times": ["r²SCAN relaxation in our DFT code (231 atoms): 51 s on 16 vCPUs (AMD EPYC).", "search of the defect's forms with the learned potential PET-MAD, 2 runs (230 atoms): 530 to 541 s each on 16 vCPUs (AMD EPYC).", "r²SCAN single point with a search for lower states in our DFT code (231 atoms): 155 s on 16 vCPUs (AMD EPYC).", "r²SCAN rough single points on the proposed forms in our DFT code, 4 runs (230 atoms): 77 to 189 s each on 16 vCPUs (Intel Xeon).", "r²SCAN relaxation in our DFT code, 71 runs (230 to 231 atoms): 11 to 53 s each on one H100.", "relaxations with a learned potential, and not DFT, 10 runs (230 atoms): 5 to 13 s each on one shared H100.", "r²SCAN single point with a search for lower states in our DFT code, 14 runs (230 atoms): 12 to 25 s each on one H100.", "HSE06 relaxation in our DFT code (231 atoms): 279 s on 16 vCPUs (AMD EPYC).", "HSE06 single point with a search for lower states in our DFT code (231 atoms): 31 s on one H200.", "HSE06 relaxation in our DFT code, 12 runs (230 to 461 atoms): 15 to 71 s each on one H100.", "HSE06 single point with a search for lower states in our DFT code, 7 runs (230 atoms): 34 to 42 s each on one H100.", "HISS single point with a search for lower states in our DFT code, 3 runs (230 atoms): 49 to 71 s each on one H100.", "HISS single point with a search for lower states in our DFT code (231 atoms): 48 s on one H200.", "TASK single point with a search for lower states in our DFT code, 3 runs (230 atoms): 13 to 22 s each on one H100.", "TASK single point with a search for lower states in our DFT code (231 atoms): 124 s on 16 vCPUs (AMD EPYC).", "HSE06 relaxation in our DFT code (462 atoms): 39 s on one H200."]}